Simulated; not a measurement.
{"series": "recombinative desorption, as the site's atoms change (reaction: Br* + H* → HBr(g); crystal: Ge; face: (001)-2×1; cover of the other sites: Cl; site: the two atoms of one dimer)", "what_changes": "the site's atoms", "about": "These values are gathered from the members' own records, and the series may have further members that aren't given here. A pair of members is compared in the methods that have both. The methods disagree on it if two put it in opposite orders, each by more than any stated margin, and it's otherwise too close to tell if one is within that margin. Signs are counted likewise. A percentage is null where the mean size is within the margin. Agreement between methods doesn't show that they're right.", "quantities": [{"quantity": "the barrier from the lowest earlier minimum on the surface to the saddle, in eV", "methods_and_checks": ["Plane-wave PAW DFT on slabs in the DFT code, with no zero-point terms. A learned potential proposed the structures, r²SCAN+rVV10 converged them, and any other method is a single point on those. This sort of step missed our check against measurements. Against 6 measured barriers to the desorption of H₂ from Si, Ge and diamond, and of HCl and HBr from Ge, with zero-point terms added and the lowest of our mechanisms for each, r²SCAN+rVV10 was off by 0.33 eV on average (15% of their mean size), and too high in 4. On the same structures the error was 0.34 eV (15%) in HSE06-D3(BJ), 0.43 eV (19%) in rev-vdW-DF2, 0.49 eV (21%) in RPBE. Of 8 differences over 0.3 eV between those cases, r²SCAN+rVV10 had the right sign in 8, and was off by 0.63 eV (39%) on average. Most of the references rest on desorption peaks with an assumed prefactor, and are uncertain by about 15%. The largest misses, on diamond, are each for one mechanism. RPBE has no dispersion term, so can put a state that dispersion binds, as it does a large adsorbed molecule, far too high. The methods' agreement is therefore also counted without it. A value “on a cluster” is a hybrid's on the slab, corrected to the named method on a cluster that is cut from it, and so isn't independent of that hybrid's."], "members": [{"member": "at the two atoms of one dimer (Ge–Br and Ge–H)", "r²SCAN+rVV10": 1.6, "HSE06-D3(BJ)": 1.57, "rev-vdW-DF2": 1.26, "RPBE": 1.29, "ωB97M-V on a cluster": 1.74}, {"member": "at the two atoms of one dimer (Ge–Br and Sn–H)", "r²SCAN+rVV10": 1.3, "HSE06-D3(BJ)": 1.37, "rev-vdW-DF2": 1.02, "RPBE": 1.04, "ωB97M-V on a cluster": 1.66}], "agreement": {"margin": 0.03, "all methods but RPBE and ωB97M-V on a cluster": {"on_each_member's_sign": {"agree": 2, "disagree": 0}, "on_each_pair's_order": {"agree": 1, "disagree": 0}}, "all methods": {"on_each_member's_sign": {"agree": 2, "disagree": 0}, "on_each_pair's_order": {"agree": 1, "disagree": 0}}, "HSE06-D3(BJ) against r²SCAN+rVV10": {"on_each_member's_sign": {"agree": 2, "disagree": 0}, "on_each_pair's_order": {"agree": 1, "disagree": 0}, "mean_difference": 0.02, "mean_absolute_difference_as_percent_of_the_mean_size": 3.4, "mean_absolute_difference_in_changes_between_members_as_percent_of_their_mean_size": 33.3}, "rev-vdW-DF2 against r²SCAN+rVV10": {"on_each_member's_sign": {"agree": 2, "disagree": 0}, "on_each_pair's_order": {"agree": 1, "disagree": 0}, "mean_difference": -0.31, "mean_absolute_difference_as_percent_of_the_mean_size": 21.4, "mean_absolute_difference_in_changes_between_members_as_percent_of_their_mean_size": 20.0}, "RPBE against r²SCAN+rVV10": {"on_each_member's_sign": {"agree": 2, "disagree": 0}, "on_each_pair's_order": {"agree": 1, "disagree": 0}, "mean_difference": -0.285, "mean_absolute_difference_as_percent_of_the_mean_size": 19.7, "mean_absolute_difference_in_changes_between_members_as_percent_of_their_mean_size": 16.7}, "ωB97M-V on a cluster against r²SCAN+rVV10": {"on_each_member's_sign": {"agree": 2, "disagree": 0}, "on_each_pair's_order": {"agree": 1, "disagree": 0}, "mean_difference": 0.25, "mean_absolute_difference_as_percent_of_the_mean_size": 17.2, "mean_absolute_difference_in_changes_between_members_as_percent_of_their_mean_size": 73.3}}}, {"quantity": "the largest rise on the whole way from the reactants to the products, any desorption included, in eV", "methods_and_checks": ["Plane-wave PAW DFT on slabs in the DFT code, with no zero-point terms. A learned potential proposed the structures, r²SCAN+rVV10 converged them, and any other method is a single point on those. This sort of step missed our check against measurements. Against 6 measured barriers to the desorption of H₂ from Si, Ge and diamond, and of HCl and HBr from Ge, with zero-point terms added and the lowest of our mechanisms for each, r²SCAN+rVV10 was off by 0.33 eV on average (15% of their mean size), and too high in 4. On the same structures the error was 0.34 eV (15%) in HSE06-D3(BJ), 0.43 eV (19%) in rev-vdW-DF2, 0.49 eV (21%) in RPBE. Of 8 differences over 0.3 eV between those cases, r²SCAN+rVV10 had the right sign in 8, and was off by 0.63 eV (39%) on average. Most of the references rest on desorption peaks with an assumed prefactor, and are uncertain by about 15%. The largest misses, on diamond, are each for one mechanism. RPBE has no dispersion term, so can put a state that dispersion binds, as it does a large adsorbed molecule, far too high. The methods' agreement is therefore also counted without it. A value “on a cluster” is a hybrid's on the slab, corrected to the named method on a cluster that is cut from it, and so isn't independent of that hybrid's."], "members": [{"member": "at the two atoms of one dimer (Ge–Br and Ge–H)", "r²SCAN+rVV10": 2.16, "HSE06-D3(BJ)": 2.16, "rev-vdW-DF2": 1.71, "RPBE": 1.32, "ωB97M-V on a cluster": 2.19}, {"member": "at the two atoms of one dimer (Ge–Br and Sn–H)", "r²SCAN+rVV10": 1.71, "HSE06-D3(BJ)": 1.72, "rev-vdW-DF2": 1.26, "RPBE": 1.04, "ωB97M-V on a cluster": 1.79}], "agreement": {"margin": 0.03, "all methods but RPBE and ωB97M-V on a cluster": {"on_each_member's_sign": {"agree": 2, "disagree": 0}, "on_each_pair's_order": {"agree": 1, "disagree": 0}}, "all methods": {"on_each_member's_sign": {"agree": 2, "disagree": 0}, "on_each_pair's_order": {"agree": 1, "disagree": 0}}, "HSE06-D3(BJ) against r²SCAN+rVV10": {"on_each_member's_sign": {"agree": 2, "disagree": 0}, "on_each_pair's_order": {"agree": 1, "disagree": 0}, "mean_difference": 0.005, "mean_absolute_difference_as_percent_of_the_mean_size": 0.3, "mean_absolute_difference_in_changes_between_members_as_percent_of_their_mean_size": 2.2}, "rev-vdW-DF2 against r²SCAN+rVV10": {"on_each_member's_sign": {"agree": 2, "disagree": 0}, "on_each_pair's_order": {"agree": 1, "disagree": 0}, "mean_difference": -0.45, "mean_absolute_difference_as_percent_of_the_mean_size": 23.3, "mean_absolute_difference_in_changes_between_members_as_percent_of_their_mean_size": 0.0}, "RPBE against r²SCAN+rVV10": {"on_each_member's_sign": {"agree": 2, "disagree": 0}, "on_each_pair's_order": {"agree": 1, "disagree": 0}, "mean_difference": -0.755, "mean_absolute_difference_as_percent_of_the_mean_size": 39.0, "mean_absolute_difference_in_changes_between_members_as_percent_of_their_mean_size": 37.8}, "ωB97M-V on a cluster against r²SCAN+rVV10": {"on_each_member's_sign": {"agree": 2, "disagree": 0}, "on_each_pair's_order": {"agree": 1, "disagree": 0}, "mean_difference": 0.055, "mean_absolute_difference_as_percent_of_the_mean_size": 2.8, "mean_absolute_difference_in_changes_between_members_as_percent_of_their_mean_size": 11.1}}}, {"quantity": "the reaction energy, in eV", "methods_and_checks": ["Plane-wave PAW DFT on slabs in the DFT code, with no zero-point terms. A learned potential proposed the structures, r²SCAN+rVV10 converged them, and any other method is a single point on those. This sort of step missed our check against measurements. Against 6 measured barriers to the desorption of H₂ from Si, Ge and diamond, and of HCl and HBr from Ge, with zero-point terms added and the lowest of our mechanisms for each, r²SCAN+rVV10 was off by 0.33 eV on average (15% of their mean size), and too high in 4. On the same structures the error was 0.34 eV (15%) in HSE06-D3(BJ), 0.43 eV (19%) in rev-vdW-DF2, 0.49 eV (21%) in RPBE. Of 8 differences over 0.3 eV between those cases, r²SCAN+rVV10 had the right sign in 8, and was off by 0.63 eV (39%) on average. Most of the references rest on desorption peaks with an assumed prefactor, and are uncertain by about 15%. The largest misses, on diamond, are each for one mechanism. RPBE has no dispersion term, so can put a state that dispersion binds, as it does a large adsorbed molecule, far too high. The methods' agreement is therefore also counted without it. A value “on a cluster” is a hybrid's on the slab, corrected to the named method on a cluster that is cut from it, and so isn't independent of that hybrid's."], "members": [{"member": "at the two atoms of one dimer (Ge–Br and Ge–H)", "r²SCAN+rVV10": 2.16, "HSE06-D3(BJ)": 2.16, "rev-vdW-DF2": 1.71, "RPBE": 1.32, "ωB97M-V on a cluster": 2.19}, {"member": "at the two atoms of one dimer (Ge–Br and Sn–H)", "r²SCAN+rVV10": 1.71, "HSE06-D3(BJ)": 1.72, "rev-vdW-DF2": 1.26, "RPBE": 0.85, "ωB97M-V on a cluster": 1.79}], "agreement": {"margin": 0.03, "all methods but RPBE and ωB97M-V on a cluster": {"on_each_member's_sign": {"agree": 2, "disagree": 0}, "on_each_pair's_order": {"agree": 1, "disagree": 0}}, "all methods": {"on_each_member's_sign": {"agree": 2, "disagree": 0}, "on_each_pair's_order": {"agree": 1, "disagree": 0}}, "HSE06-D3(BJ) against r²SCAN+rVV10": {"on_each_member's_sign": {"agree": 2, "disagree": 0}, "on_each_pair's_order": {"agree": 1, "disagree": 0}, "mean_difference": 0.005, "mean_absolute_difference_as_percent_of_the_mean_size": 0.3, "mean_absolute_difference_in_changes_between_members_as_percent_of_their_mean_size": 2.2}, "rev-vdW-DF2 against r²SCAN+rVV10": {"on_each_member's_sign": {"agree": 2, "disagree": 0}, "on_each_pair's_order": {"agree": 1, "disagree": 0}, "mean_difference": -0.45, "mean_absolute_difference_as_percent_of_the_mean_size": 23.3, "mean_absolute_difference_in_changes_between_members_as_percent_of_their_mean_size": 0.0}, "RPBE against r²SCAN+rVV10": {"on_each_member's_sign": {"agree": 2, "disagree": 0}, "on_each_pair's_order": {"agree": 1, "disagree": 0}, "mean_difference": -0.85, "mean_absolute_difference_as_percent_of_the_mean_size": 43.9, "mean_absolute_difference_in_changes_between_members_as_percent_of_their_mean_size": 4.4}, "ωB97M-V on a cluster against r²SCAN+rVV10": {"on_each_member's_sign": {"agree": 2, "disagree": 0}, "on_each_pair's_order": {"agree": 1, "disagree": 0}, "mean_difference": 0.055, "mean_absolute_difference_as_percent_of_the_mean_size": 2.8, "mean_absolute_difference_in_changes_between_members_as_percent_of_their_mean_size": 11.1}}}]}